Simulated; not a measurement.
{"series": "The residual resistivity of NiSi (MnP type) with F on sites of Si", "what_changes": "their number", "about": "These values are gathered from the members' own records, and the series may have further members that aren't given here. A pair of members is compared in the methods that have both. The methods disagree on it if two put it in opposite orders, each by more than any stated margin, and it's otherwise too close to tell if one is within that margin. Signs are counted likewise. A percentage is null where the mean size is within the margin. Agreement between methods doesn't show that they're right.", "quantities": [{"quantity": "the residual resistivity, in µΩ·cm", "methods_and_checks": ["The Kubo–Greenwood formula on plane-wave DFT in VASP, with our own extrapolation from an added scattering rate η to none, in three random supercells of about 200 sites, with their atoms at rest after relaxations by a learned potential and then PBEsol. The cells' scatter leaves a value unsure by several per cent or more, in all the methods alike, so close members' order is unsure. We didn't calculate whether a crystal would hold so much disorder. We compared about 680 of our results with about 3 defects for each 100 sites, in PBEsol, with the dilute limit by another method and program, which they needn't match exactly. In hosts with ample carriers, about 530 defects with no spin gave a median of 0.99 times that limit, with four fifths between 0.78 and 1.22 times, and all between 0.3 and 2.5. Another 70 weak scatterers, whose limit is under 5 µΩ·cm, gave 0.8 to 2.3 times, and 34 that were run with spin 0.2 to 1.9. In semimetals and other hosts with few carriers, 46 gave 0.1 to 3.3 times. That leaves out the cases that we call unresolved and ten whose guests lay in another place, and no larger amount was compared. The functionals share these errors, so their spread is no bound on them. This method narrowly passed its lab check on crystals. r²SCAN (or PBEsol, for three with moments) was off by a factor of 1.32 on average, where our limit for passing is 1.35, against the measured residual resistivities of 21 crystals with 2 to 26% of vacancies or solutes. It gave 0.6 to 1.3 times the measured value, but 3.5 times for one nitride whose perfect crystal is unstable. It put in the right order all ten pairs that differ only in amount, and whose measured values differ by over 20%. None had interstitials or exchanged atoms, and none was of NiAl, TiN, Ru, Mo, Rh or Ir."], "members": [{"member": "3.1 for each 100 of all its sites, which is 6% of its Si sites", "note": "A cell changed its shape by 4%, which a film's surroundings might not allow.", "r²SCAN": 86.3, "PBEsol": 83.3, "LDA": 82.6}, {"member": "6.2 for each 100 of all its sites, which is 12% of its Si sites", "note": "In the relaxation up to 6 of a cell's atoms on sites moved by over 0.6 Å, so many of its defects may have changed their form, and the name says only how they began. A cell changed its shape by 5%, which a film's surroundings might not allow.", "r²SCAN": 153.0, "PBEsol": 143.0, "LDA": 142.0}, {"member": "12.0 for each 100 of all its sites, which is 24% of its Si sites", "note": "In the relaxation up to 12% of a cell's atoms on sites moved by over 0.6 Å, so the lattice has partly rebuilt itself, and the name says only how it began. A cell changed its shape by 7%, which a film's surroundings might not allow. A relaxation stopped early, with forces of up to 0.24 eV/Å and pressures of up to 0.3 GPa.", "r²SCAN": 217.0, "PBEsol": 201.0, "LDA": 198.0}], "agreement": {"margin": 2.0, "all methods": {"on_each_member's_sign": {"agree": 3, "disagree": 0}, "on_each_pair's_order": {"agree": 3, "disagree": 0}}, "PBEsol against r²SCAN": {"on_each_member's_sign": {"agree": 3, "disagree": 0}, "on_each_pair's_order": {"agree": 3, "disagree": 0}, "mean_difference": -9.67, "mean_absolute_difference_as_percent_of_the_mean_size": 6.4, "mean_absolute_difference_in_changes_between_members_as_percent_of_their_mean_size": 9.9}, "LDA against r²SCAN": {"on_each_member's_sign": {"agree": 3, "disagree": 0}, "on_each_pair's_order": {"agree": 3, "disagree": 0}, "mean_difference": -11.2, "mean_absolute_difference_as_percent_of_the_mean_size": 7.4, "mean_absolute_difference_in_changes_between_members_as_percent_of_their_mean_size": 11.7}}}]}